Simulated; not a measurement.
{"formula": "SmRu3B2", "space_group": "P6/mmm", "property": "relaxed structure and formation energy", "method": {"name": "r²SCAN", "program": "our DFT code", "known_error": "On compounds of trivalent lanthanides with 4f in the core in our tests, it missed measured volumes by 1.5% and five formation enthalpies by 0.1 eV per atom on average. Its competing phases and elements may have used one too. Put on one zero, their energies agreed within 0.13 meV per atom in nine of ten, but about one magnetic run in fifty ended in another state."}, "notes": ["A learned potential took the relaxation's first steps, and DFT finished it. No distortion of lower symmetry was looked for, except any that an order of spins or orbitals brings, so the crystal may be unstable against one.", "The hull is built from a list of measured and predicted phases of these elements, in the same method. Most of those were relaxed by a learned potential and then loosely by DFT, which in a few left the potential's cell as it was.", "The states at the Fermi level are averaged over about 0.1 eV.", "Our list of phases has no other structure of this formula, so none was compared.", "Sm is calculated as trivalent, with its 4f electrons held in the core, so their moment and levels are left out. Its PAW file is pslibrary's, regenerated with an added f projector that was set by agreement with VASP.", "Holding 4f in the core leaves false steps in formation energy from one lanthanide to the next. The energy above the hull mostly cancels these steps. A frozen 4f shell overstates the lanthanides' contraction. In our r²SCAN tests against measured cells, insulators' volumes were typically 2% too large with Pr or Nd and 1 to 2% too small with Dy to Tm, against 0.5% too large with Y, La or Lu."], "values": {"formation_energy_eV_per_atom": -0.484, "energy_above_hull_meV_per_atom": 22, "band_gap_eV": 0.0, "states_at_fermi_level_per_eV_per_atom": 0.6, "unenhanced_sommerfeld_coefficient_mJ_per_K2_per_mol_of_atoms": 1.4, "density_g_per_cm3": 9.93, "volume_Å3_per_atom": 13.25, "magnetic_order_without_4f_moments": "none", "dimensions_of_bonding": 3, "is_polar": false, "nearest_neighbours_Å": {"Ru–B": 2.19, "Sm–Sm": 3.02}, "neighbours": {"Sm": "2 Sm at 3.02 Å, 12 Ru at 3.14 Å and 6 B at 3.18 Å", "Ru": "4 B at 2.19 Å, 6 Ru (4 at 2.75 and 2 at 3.02 Å) and 4 Sm at 3.14 Å", "B": "6 Ru at 2.19 Å and 3 Sm at 3.18 Å"}, "lowest_mixture_of_other_formulas": [{"formula": "SmRu2B2", "space_group": "Fddd", "share_of_atoms": 0.833, "formation_energy_eV_per_atom": -0.607, "structure_is_from": "the Materials Project"}, {"formula": "Ru", "share_of_atoms": 0.167}], "energy_above_that_mixture_meV_per_atom": 22}, "measured": ["Measured at an unlisted temperature: a = 5.536 Å and c = 2.997 Å (Ku et al., Solid State Communications, 1980; COD 1510820). The relaxed volume is the same.", "Measured: volume 13.26 Å³/atom (diffraction)."], "structure": {"cell": {"a": 5.51, "c": 3.024}, "sites": [["Sm", "1a", 0, 0, 0], ["Ru", "3g", 0.5, 0, 0.5], ["B", "2c", "1/3", "2/3", 0]], "relaxed_in": "r²SCAN", "before_relaxation": {"source": "a measured one from the Crystallography Open Database", "space_group": "P6/mmm", "cell": {"a": 5.536, "c": 2.997}, "sites": [["Sm", "1a", 0, 0, 0], ["Ru", "3g", 0.5, 0, 0.5], ["B", "2c", "1/3", "2/3", 0]]}}, "notes_on_the_results": {"notes": ["The formation energy is relative to rhombohedral Sm, hcp Ru and α-rhombohedral B.", "The relaxed crystal is itself among the listed phases, one from the Materials Project, and the Materials Project or the COD lists a sample in its space group.", "No lower state came from starting with parallel or opposed spins."]}, "run_times": {"relaxation_and_ground_state": ["Our DFT code, r²SCAN single point, 9 runs: from 7 s (6 atoms, 588 k-points, light settings) to 18 s (12 atoms, 294 k-points, spin-polarised, light settings) on 4 vCPUs (AMD EPYC), summing to 1.7 min.", "Our DFT code, r²SCAN single point, 3 runs (12 atoms, spin-polarised, light settings): from 8 s (294 k-points) to 16 s (288 k-points) on 16 vCPUs (AMD EPYC), summing to 36 s.", "Our DFT code, r²SCAN relaxation, 2 runs (6 atoms, 5 steps): 9 s (588 k-points) and 17 s (1,296 k-points) on 4 vCPUs (AMD EPYC).", "Our DFT code, r²SCAN single point with band energies (6 atoms, 637 k-points, bands at 228 k-points): 11 s on 4 vCPUs (AMD EPYC).", "Together these used 19 vCPU-minutes."]}}